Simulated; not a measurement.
{"formula": "Na2Te2O7", "space_group": "Imma", "property": "relaxed structure and formation energy", "method": {"name": "r²SCAN", "program": "our DFT code", "known_error": "On oxides and halides in our tests, it missed measured formation enthalpies by 0.07 eV per atom and volumes by 1% on average. Its competing phases and elements may have used any of our builds. Put on one zero, their energies agreed within 0.13 meV per atom in nine of ten, but about one magnetic run in fifty ended in another state."}, "notes": ["A learned potential took the relaxation's first steps, and DFT finished it. No distortion of lower symmetry was looked for, except any that an order of spins or orbitals brings, so the crystal may be unstable against one.", "The values with spin–orbit coupling rest on a further run, with no atom moved. All the others leave it out. In our tests on six compounds, our DFT code and VASP differed by 0.01 eV per atom on average in the coupling's effect on the formation energy.", "The hull is built from a list of measured and predicted phases of these elements, in the same method. Most of those were relaxed by a learned potential and then loosely by DFT, which in a few left the potential's cell as it was.", "A label such as Na1 counts that element's sites, in the structure's order.", "The formation energy is relative to bcc Na, trigonal Te and O₂ molecules.", "The gap in r²SCAN is typically 20 to 30% too narrow, by our tests."], "structure": {"cell": {"a": 7.251, "b": 10.124, "c": 7.46}, "sites": [["Na", "4a", 0, 0, 0], ["Na", "4c", 0.25, 0.25, 0.25], ["Te", "4b", 0, 0, 0.5], ["Te", "4d", 0.25, 0.25, 0.75], ["O", "4e", 0, 0.25, 0.8406], ["O", "8h", 0, 0.0815, 0.2816], ["O", "16j", 0.2069, 0.1208, 0.5689]], "relaxed_in": "r²SCAN", "before_relaxation": {"source": "a calculated one from the Materials Project", "space_group": "Imma", "cell": {"a": 7.232, "b": 10.099, "c": 7.445}, "sites": [["Na", "4a", 0, 0, 0], ["Na", "4c", 0.25, 0.25, 0.25], ["Te", "4b", 0, 0, 0.5], ["Te", "4d", 0.25, 0.25, 0.75], ["O", "4e", 0, 0.25, 0.8406], ["O", "8h", 0, 0.0817, 0.281], ["O", "16j", 0.2069, 0.1207, 0.5688]]}}, "values": {"formation_energy_eV_per_atom": -1.382, "energy_above_hull_meV_per_atom": 0, "cohesive_energy_eV_per_atom": 3.8, "band_gap_eV": 1.61, "gap_is_direct": false, "least_direct_gap_eV": 1.62, "density_g_per_cm3": 5.01, "volume_Å3_per_atom": 12.45, "magnetic_order": "none", "formation_energy_with_spin_orbit_eV_per_atom": -1.369, "band_gap_with_spin_orbit_eV": 1.62, "least_direct_gap_with_spin_orbit_eV": 1.63, "dimensions_of_bonding": 3, "is_polar": false, "nearest_neighbours_Å": {"Te–O": 1.83, "Na–O": 2.26}, "neighbours": {"Na1": "8 O (2 at 2.26, 4 at 2.51 and 2 at 2.80 Å) [NaO₈ hexagonal bipyramid]", "Na2": "8 O (4 at 2.50 and 4 at 2.73 Å)", "Te1": "6 O (2 at 1.83 and 4 at 2.00 Å) [TeO₆ octahedron, angles 83 to 97°]", "Te2": "6 O (4 at 1.91 and 2 at 1.93 Å) [TeO₆ octahedron, angles 85 to 95°]", "O1 and O3": "2 Te at 1.91 to 2.00 Å (136 to 139° apart) and 2 Na at 2.51 to 2.80 Å", "O2": "1 Te at 1.83 Å and 3 Na (1 at 2.26 and 2 at 2.50 Å)"}, "shortest_distances_of_other_pairs_Å": {"Na–Na": 3.63}, "lowest_mixture_of_other_formulas": [{"formula": "Na2TeO4", "space_group": "P4_122", "share_of_atoms": 0.636, "formation_energy_eV_per_atom": -1.558, "structure_is_by_analogy": true}, {"formula": "TeO3", "space_group": "R-3c", "share_of_atoms": 0.364, "formation_energy_eV_per_atom": -0.932, "structure_is_from": "the Materials Project"}], "energy_above_that_mixture_meV_per_atom": -51}, "notes_on_the_results": {"notes": ["Through its 8 O, Na1 shares edges with 4 Na and 6 Te, and corners with 2 Na and 2 Te. Through its 8 O, Na2 shares edges with 6 Na and 6 Te. Through its 6 O, Te1 shares edges with 6 Na, and corners with 2 Na and 4 Te (Te–O–Te 136°). Through its 6 O, Te2 shares edges with 6 Na, and corners with 6 Te (Te–O–Te 136 to 139°).", "Learned potentials relaxed some other structures of this formula and put them higher, and DFT didn't calculate them. The nearest is in space group P-1, and is estimated to lie about 155 meV per atom higher.", "The relaxed crystal is itself among the listed phases, one from the Materials Project, and the Materials Project or the COD lists a sample in its space group.", "No moments survive from a start with parallel spins.", "The band gap is indirect, from the zone-boundary point k = (0.5, 0, 0.5) to Γ. The least direct gap lies at Γ. Here k is in the reciprocal axes of the conventional cell."]}, "run_times": {"relaxation_and_ground_state": ["The learned potential PET-MAD, first guess at the structure, which DFT may not use (22 atoms): 15 s on 4 vCPUs (Intel Xeon).", "Our DFT code, r²SCAN single point, 3 runs (22 atoms): from 9 s (3×3×3 k-mesh) to 19 s (45 k-points, spin-polarised) on 4 vCPUs (AMD EPYC), summing to 44 s.", "Our DFT code, r²SCAN relaxation (22 atoms, 45 k-points, 6 steps): 9 s on 16 vCPUs (AMD EPYC).", "Our DFT code, r²SCAN single point with band energies (22 atoms, 45 k-points, bands at 55 k-points): 8 s on 16 vCPUs (AMD EPYC).", "Our DFT code, r²SCAN single point with band energies (22 atoms, 45 k-points, bands at 16 k-points): 13 s on 4 vCPUs (AMD EPYC).", "Our DFT code, r²SCAN+SOC single point with band energies (22 atoms, 3×3×3 k-mesh, bands at 9 k-points): 12 s on 16 vCPUs (AMD EPYC).", "Together these used 13 vCPU-minutes."]}}